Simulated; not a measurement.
{"formula": "K2Cr2GeSe6", "space_group": "C2/m", "property": "relaxed structure and formation energy", "method": {"name": "r²SCAN+rVV10", "program": "dft"}, "notes": ["A learned potential took the relaxation's first steps, and DFT finished it. No distortion of lower symmetry was looked for, except any that an order of spins or orbitals brings, so the crystal may be unstable against one.", "The hull is built from a list of measured and predicted phases of these elements, in the same method. Most of those were relaxed by a learned potential and then loosely by DFT, which in a few left the potential's cell as it was.", "In our tests the cohesive energies of 22 transition metals missed by 0.4 eV per atom on average, and a compound carries its elements' errors in proportion.", "A label such as Se1 counts that element's sites, in the structure's order.", "Our list of phases has no other structure of this formula, so none was compared.", "Its gap is called direct or indirect in the zone of the magnetic cell, which is twice as large as the crystal's primitive cell and folds its bands.", "Without a U, the gap in r²SCAN+rVV10 of a compound with moments on an open d shell can be several times too narrow.", "r²SCAN+rVV10 can choose the wrong magnetic order, or give one to a crystal that really has none."], "structure": {"cell": {"a": 6.422, "b": 11.116, "c": 7.963, "beta": 105.42}, "sites": [["K", "4g", 0, 0.1674, 0], ["Cr", "4h", 0, 0.3326, 0.5], ["Ge", "2c", 0, 0, 0.5], ["Se", "4i", 0.2744, 0, 0.3182], ["Se", "8j", 0.2291, 0.1671, 0.6806]], "relaxed_in": "r²SCAN+rVV10", "before_relaxation": {"source": "a calculated one from the Alexandria database", "space_group": "C2/m", "cell": {"a": 6.474, "b": 11.309, "c": 8.089, "beta": 105.59}, "sites": [["K", "4g", 0, 0.1658, 0], ["Cr", "4h", 0, 0.332, 0.5], ["Ge", "2c", 0, 0, 0.5], ["Se", "4i", 0.2784, 0, 0.3228], ["Se", "8j", 0.2295, 0.1686, 0.6782]]}}, "values": {"formation_energy_eV_per_atom": -0.906, "energy_above_hull_meV_per_atom": 39, "cohesive_energy_eV_per_atom": 3.6, "band_gap_eV": 0.95, "gap_is_direct": false, "least_direct_gap_eV": 1.15, "density_g_per_cm3": 4.42, "volume_Å3_per_atom": 24.91, "magnetic_order": "antiferromagnetic", "kind_of_order_is_decided_in_this_method": true, "net_moment_μB_per_formula_unit": 0.0, "dimensions_of_bonding": 3, "is_polar": false, "nearest_neighbours_Å": {"Cr–Se": 2.53, "Ge–Se": 2.56, "K–Se": 3.24}, "neighbours": {"K": "6 Se (2 at 3.24 and 4 at 3.26 Å)", "Cr": "6 Se (2 at 2.53, 2 at 2.55 and 2 at 2.56 Å) [CrSe₆ octahedron, angles 87 to 94°]", "Ge": "6 Se at 2.56 Å [GeSe₆ octahedron, angles 86 to 94°]", "Se1": "2 Cr at 2.56 Å, 1 Ge at 2.56 Å and 2 K at 3.26 Å", "Se2": "2 Cr at 2.53 and 2.55 Å, 1 Ge at 2.56 Å and 2 K at 3.24 and 3.26 Å"}, "shortest_distances_of_other_pairs_Å": {"Cr–Ge": 3.7, "K–K": 3.7, "Cr–Cr": 3.7}, "lowest_mixture_of_other_formulas": [{"formula": "KCr3Se5", "space_group": "C2/m", "share_of_atoms": 0.545, "formation_energy_eV_per_atom": -0.995, "structure_is_by_analogy": true}, {"formula": "K4Ge3Se8", "space_group": "Ccce", "share_of_atoms": 0.455, "formation_energy_eV_per_atom": -0.884, "structure_is_by_analogy": true}], "energy_above_that_mixture_meV_per_atom": 39}, "notes_on_the_results": {"notes": ["Through its 6 Se, Cr shares edges with 3 Cr and 3 Ge. Through its 6 Se, Ge shares edges with 6 Cr. That count leaves out K.", "The formation energy is relative to bcc K, antiferromagnetic bcc Cr, diamond Ge and trigonal Se."], "on_the_method": {"known_error": "On compounds with a large volume per atom in our tests, it missed measured formation enthalpies by 0.06 eV per atom and volumes by 1.7% on average. Its competing phases and elements may have used any of our builds. Put on one zero, their energies agreed within 0.13 meV per atom in nine of ten, but about one magnetic run in fifty ended in another state."}}, "run_times": {"relaxation_and_ground_state": ["The learned potential PET-OMat, first guess at the structure, which DFT may not use (11 atoms): 8 s on 4 vCPUs (AMD EPYC).", "r²SCAN+rVV10 single point, 2 runs (11 atoms): 15 s (80 k-points, light settings) and 24 s (40 k-points, spin-polarised) on 4 vCPUs (Intel Xeon).", "r²SCAN+rVV10 single point, 16 runs (spin-polarised): from 5 s (11 atoms, 80 k-points, light settings) to 55 s (22 atoms, 40 k-points, light settings) on 16 vCPUs, summing to 5.5 min.", "r²SCAN+rVV10 relaxation, 3 runs (spin-polarised): from 26 s (22 atoms, 24 k-points, 4 steps) to 39 s (22 atoms, 36 k-points, 2 steps) on 16 vCPUs (Intel Xeon), summing to 96 s.", "r²SCAN+rVV10 single point with band energies, 4 runs (22 atoms, 80 k-points, spin-polarised): from 41 s (bands at 10 k-points) to 1.9 min (bands at 107 k-points) on 16 vCPUs (Intel Xeon), summing to 5.2 min.", "Together these used 3.3 vCPU-hours."]}}